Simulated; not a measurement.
{"formula": "C6H8Na2O11S2", "space_group": "P-1", "property": "band gap", "method": {"name": "HSE06, without phonons or spin–orbit coupling, but for the values that name the coupling", "program": "dft", "known_error": "In our tests on crystals other than halides to which it gave 4 to 6 eV, HSE06 missed 14 measured band gaps by 0.4 eV on average, nearly always too narrow, and 28 edges of absorption by as much, either way."}, "notes": ["HSE06's band edges were sought on its k-mesh, at points where the ground state's bands lie at or near their edges, and where its own levels pointed to a narrower gap. So a place that symmetry doesn't fix is usually taken from those bands, and is only rough.", "Coordinates of k are in the reciprocal axes of the conventional cell."], "values": {"band_gap_eV": 4.31, "gap_type": "indirect", "valence_top_at": "Γ", "conduction_bottom_at": "zone-boundary point k = (0.5, 0, 0)", "least_direct_gap_eV": 4.46, "least_direct_gap_at": "near k = (0.2, 0.03, −0.26)", "band_gap_with_spin_orbit_eV": 4.31}, "structure": {"cell": {"a": 6.86, "b": 9.11, "c": 10.368, "alpha": 68.68, "beta": 78.43, "gamma": 68.11}, "sites": [["Na", "2i", 0.0826, 0.2823, 0.2283], ["Na", "2i", 0.2682, 0.5496, 0.328], ["H", "2i", 0.0833, 0.8047, 0.4655], ["H", "2i", 0.2221, 0.0187, 0.5242], ["H", "2i", 0.2025, 0.92, 0.2482], ["H", "2i", 0.2337, 0.1985, 0.4831], ["H", "2i", 0.2438, 0.676, 0.0518], ["H", "2i", 0.2604, 0.3967, 0.9246], ["H", "2i", 0.3279, 0.7421, 0.4644], ["H", "2i", 0.3786, 0.0555, 0.6589], ["C", "2i", 0.231, 0.0301, 0.0441], ["C", "2i", 0.2443, 0.1795, 0.9441], ["C", "2i", 0.2634, 0.8913, 0.0033], ["C", "2i", 0.2874, 0.1894, 0.804], ["C", "2i", 0.3325, 0.0493, 0.7659], ["C", "2i", 0.3202, 0.9014, 0.8634], ["O", "2i", 0.0395, 0.4849, 0.6852], ["O", "2i", 0.1735, 0.1313, 0.459], ["O", "2i", 0.179, 0.0311, 0.1766], ["O", "2i", 0.214, 0.7703, 0.4082], ["O", "2i", 0.2083, 0.3087, 0.9906], ["O", "2i", 0.2502, 0.6294, 0.9045], ["O", "2i", 0.2693, 0.8123, 0.6661], ["O", "2i", 0.2396, 0.752, 0.1014], ["O", "2i", 0.3216, 0.343, 0.5424], ["O", "2i", 0.399, 0.4527, 0.702], ["O", "2i", 0.409, 0.3488, 0.2126], ["S", "2i", 0.2614, 0.3815, 0.6735], ["S", "2i", 0.3637, 0.7359, 0.7997]], "relaxed_in": "r²SCAN+rVV10", "starting_structure": "a measured one from the Crystallography Open Database"}, "ground_state": {"method": "r²SCAN+rVV10", "program": "dft", "energy_above_hull_meV_per_atom": 132, "band_gap_eV": 3.5, "magnetic_order": "none"}, "notes_on_the_results": {"notes": ["Spin–orbit coupling doesn't change the gap in r²SCAN on this structure, and so is taken not to change HSE06's."]}, "run_times": {"this_property": ["HSE06 single point with band energies (58 atoms, 12 k-points, bands at 7 k-points): 25 s on 16 vCPUs (AMD EPYC).", "r²SCAN single point, 2 runs (58 atoms): 9 s (18 k-points) and 22 s (80 k-points) on 16 vCPUs (AMD EPYC).", "r²SCAN single point with band energies, 3 runs (58 atoms, 18 k-points): from 12 s (bands at 15 k-points) to 32 s (bands at 104 k-points) on 16 vCPUs (AMD EPYC), summing to 64 s.", "r²SCAN+SOC single point with band energies (58 atoms, 18 k-points, with a search for the band edges over many further k-points): 31 s on 16 vCPUs (AMD EPYC).", "Together these used 40 vCPU-minutes.", "Of these, the runs added for a study of the band edges with spin–orbit coupling (methods run: r²SCAN, r²SCAN+SOC) used 34 vCPU-minutes.", "A calculation may also rest on runs that weren't added for it."]}}